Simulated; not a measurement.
{"formula": "Sc3Zr2Zn", "space_group": "P4/mmm", "property": "orbital make-up of the electronic states", "method": {"name": "r²SCAN, with Löwdin's projections of the states", "program": "our DFT code", "known_error": "In our tests on 61 crystals, our DFT code and VASP agreed within 0.05 eV on a centre and 1 point on a share nine times in ten, but another choice of orbitals often changes a share by 10 to 60% of itself, and typically moves a centre by 0.1 eV, or by 0.3 for an early metal's d and 0.7 for a metal's p."}, "notes": ["Our DFT code projects the states on free atoms' orbitals, made orthogonal by Löwdin's method, and our own script averages over energy, so counts and shares are approximate.", "A shell's centre is the mean energy of the middle 80% of its filled states, over all its element's atoms, and its marks are the means around their 10% and 90% points. Its count includes its share of the bonds, so a formally empty shell has one too.", "In our tests against measurement (in arXiv:1505.05245 and arXiv:2007.11150), r²SCAN put the d states of Zn and Cd 1.6 to 3.2 eV too high.", "Energies are from the Fermi level, and states are counted down to −17 eV. A shell may have gaps between its marks, so its centre is a mean and needn't be a level. Weight in a distant band can pull a mark far out, and the centre too.", "Densities of states are of both spins, and are converged to about 5%, except beside narrow peaks and in dips. Those at the Fermi level are averaged over about 0.1 eV, so beside a steep edge they take in its tail.", "The rest of the states lies in shells that aren't named, such as most elements' outer s, or in no orbital, as between the atoms. Most metals' empty p shells aren't projected on, so their neighbours' counts and shares take in part of that weight.", "The d shell of Sc is wide enough to take in part of the neighbours' states, so its weight in the filled states and at the Fermi level can be too high."], "caution": "The crystal's structure or ground state is in some doubt; see the notes after the results.", "values": {"filled_shells": {"Sc 3d": {"electrons_per_atom": 1.9, "centre_eV": -1.16, "lower_mark_eV": -3.0, "upper_mark_eV": -0.3}, "Zr 4d": {"electrons_per_atom": 3.3, "centre_eV": -1.1, "lower_mark_eV": -2.2, "upper_mark_eV": -0.3}, "Zn 3d": {"electrons_per_atom": 9.9, "centre_eV": -7.22, "lower_mark_eV": -7.4, "upper_mark_eV": -7.1}}, "states_at_the_fermi_level_per_eV_per_atom": 0.83, "mean_states_per_eV_per_atom_in_ranges_from_the_fermi_level": {"−1.5 to 0 eV": 1.13, "−0.3 to 0 eV": 0.87, "0 to 0.3 eV": 1.07, "0 to 1.5 eV": 1.1}, "shares_at_the_fermi_level_percent": {"Sc 3d": 40, "Zr 4d": 36, "the rest": 24}, "states_at_the_fermi_level_per_eV_per_atom_of_its_element": {"Sc 3d": 0.66, "Zr 4d": 0.89, "Zn 3d": 0.01}}, "structure": {"cell": {"a": 3.227, "c": 12.688}, "sites": [["Sc", "1a", 0, 0, 0], ["Sc", "2g", 0, 0, 0.3583], ["Zr", "2h", 0.5, 0.5, 0.1816], ["Zn", "1d", 0.5, 0.5, 0.5]], "relaxed_in": "r²SCAN", "starting_structure": "a calculated one from the Alexandria database"}, "ground_state": {"method": "r²SCAN", "program": "our DFT code", "energy_above_hull_meV_per_atom": 45, "magnetic_order": "antiferromagnetic"}, "notes_on_the_results": {"notes": ["Within 1.5 eV of the Fermi level the density of states, per eV and atom and averaged over about 0.1 eV, is highest (1.38) at −0.75 eV. Within 1.5 eV of the Fermi level it is lowest (0.66) at the lower end of that range.", "The remaining notes are on the crystal's structure and ground state.", "Only some starts reach its moments, and DFT often gives such a metal moments that the real one lacks, so this one's may not be real."]}, "run_times": {"this_property": ["Our DFT code, r²SCAN single point with density of states (12 atoms, 8×8×8 k-mesh, 15×15×15 k-mesh for the density of states, spin-polarised): 59 s on 16 vCPUs (AMD EPYC)."]}}